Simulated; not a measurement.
{"formula": "C7H3F3O2", "space_group": "P2_1/c", "property": "effective masses", "method": {"name": "r²SCAN+rVV10 without spin–orbit coupling or phonons, as the bare bands' conductivity masses, averaged over each edge's carriers at 300 K", "program": "The DFT code and BoltzTraP2 26.3.1"}, "notes": ["A carrier's mass is the harmonic mean over directions.", "The distance to the next band is the least at one k-point, among the states within 0.1 eV of the edge.", "Values are capped at 50 mₑ. A heavier mass is only rough, and the interpolation's noise can make it far too light.", "Coordinates of k are in the reciprocal axes of the conventional cell.", "The remaining notes are on the crystal's structure and ground state.", "In a crystal of molecules, the gap in r²SCAN+rVV10 was typically 35 to 45% narrower than by G₀W₀ in our tests."], "values": {"electron_mass_mₑ": 5.0, "electron_masses_by_direction_mₑ": {"along a": 2.5, "along b": 5.0, "normal to the ab plane": "over 50"}, "electron_density_of_states_mass_mₑ": 5.6, "effective_density_of_conduction_states_at_300_K_per_cm3": 3.4e+20, "conduction_bottom_at": "zone-boundary point k = (0.5, 0.5, 0)", "distance_to_the_next_conduction_band_eV": 0.0, "hole_mass_mₑ": 5.2, "hole_masses_by_direction_mₑ": {"at 11° from c": 2.9, "at 11° from the normal to the bc plane": 5.2, "along b": 30}, "hole_density_of_states_mass_mₑ": 6.4, "effective_density_of_valence_states_at_300_K_per_cm3": 4.1e+20, "valence_top_at": "zone-boundary point k = (0.5, 0, 0)", "distance_to_the_next_valence_band_eV": 0.0}, "structure": {"cell": {"a": 5.024, "b": 5.061, "c": 23.856, "beta": 97.28}, "sites": [["C", "4e", 0.0702, 0.063, 0.1442], ["C", "4e", 0.0727, 0.593, 0.5958], ["C", "4e", 0.1081, 0.1956, 0.412], ["C", "4e", 0.1108, -0.0137, 0.8179], ["C", "4e", 0.2532, 0.548, 0.5527], ["C", "4e", 0.2862, 0.1412, 0.3738], ["C", "4e", 0.2861, 0.198, 0.8269], ["H", "4e", 0.1051, 0.0737, 0.4493], ["H", "4e", 0.4264, 0.5212, 0.8801], ["H", "4e", 0.5278, 0.174, 0.0291], ["O", "4e", 0.2596, 0.7034, 0.5129], ["O", "4e", 0.4018, 0.1652, 0.0592], ["F", "4e", 0.1125, 0.6664, 0.2726], ["F", "4e", 0.2415, 0.261, 0.1572], ["F", "4e", 0.4543, 0.2574, 0.2892]], "relaxed_in": "r²SCAN+rVV10", "starting_structure": "a measured one from the Crystallography Open Database"}, "ground_state": {"method": "r²SCAN+rVV10", "program": "dft", "energy_above_hull_meV_per_atom": 266, "magnetic_order": "none"}, "notes_on_the_results": {"notes": ["Electrons, whose edge lies at the zone-boundary point k = (0.5, 0.5, 0): 2.49 mₑ along a, 4.97 along b and over 350 normal to the ab plane, with a harmonic mean of 4.95. Their density-of-states mass, with all bands and valleys, is 5.65 mₑ. Two bands meet at the edge, to within 5 meV.", "The remaining notes are on the crystal's structure and ground state.", "Its volume ends 7% smaller than in the measured structure from which it began. The calculation leaves out thermal and zero-point expansion."], "on_the_method": {"known_error": "We have no test on crystals of molecules or on bands as narrow as its electrons' and holes', whose masses depend strongly on the functional, and whose real carriers often hop as small polarons."}}, "run_times": {"this_property": ["r²SCAN+rVV10 single point with band energies, 7 runs (60 atoms, 25 k-points): from 13 s (bands at 1 k-point) to 2.5 min (bands at 320 k-points) on 16 vCPUs (Intel Xeon), summing to 7.6 min.", "BoltzTraP2, band interpolation and Boltzmann transport (60 atoms, 12 bands, 473 irreducible k-points): 13 s on 4 vCPUs (AMD EPYC).", "Together these used 2.0 vCPU-hours."]}}